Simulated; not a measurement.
{"formula": "TaON", "space_group": "P2_1/c", "property": "point defect", "of": {"defect": "Ti on Ta's site"}, "method": {"name": "r²SCAN supercell at one k-point, searched from several starting structures in PBEsol, corrected for its size, and set against HSE06's band edges, with the energies of the states that are stable or nearly so from a larger supercell of 192 atoms", "program": "VASP 6.6.1, with our DFT code for the band edges and the permittivity, and pydefect 0.10.1 for the correction", "known_error": "Twenty-four acceptors' levels were 0.26 eV from measured ones on average, and mostly too deep; formation energies were 0.5 eV off for Schottky and Frenkel pairs, nearly all in halides, and a like calculation of neutral oxygen vacancies was 0.8 eV off; those tests had no larger supercell, with which 21 acceptors' error fell from 0.22 to 0.16 eV."}, "notes": ["Charges from +3 to −1 were calculated, in a supercell of 96 atoms whose images lie 10.4 Å apart. There, at one mean-value k-point, away from Γ, VASP relaxed 50 defect structures with PBEsol, and then, with r²SCAN, the best at each charge that the defect held. A relaxation stops, often at its first step in the second functional, once it is predicted to gain under 4 meV more in the first or 8 meV in the second, and that gain is counted. One that runs out of steps may have up to 50 meV left. The size correction (after Kumagai and Oba) uses a static permittivity of 19 to 33 by axis.", "Where Ti has a partly filled d or f shell, its levels are less sure, since r²SCAN misplaces such a shell.", "The remaining notes are on the crystal's structure and ground state.", "The gap in r²SCAN is typically 20 to 30% too narrow, by our tests."], "caution": "Some of these results are doubtful; see the notes after them.", "structure": {"cell": {"a": 4.972, "b": 5.035, "c": 5.186, "beta": 99.64}, "sites": [["Ta", "4e", 0.207, 0.0453, 0.2839], ["O", "4e", 0.4378, 0.1742, 0.653], ["N", "4e", 0.0557, 0.744, 0.5211]], "relaxed_in": "r²SCAN", "starting_structure": "a measured one from the Crystallography Open Database"}, "values": {"host_band_gap_eV": 3.12, "stable_charges": null, "transition_levels": [{"charges": "+3/+2", "above_valence_band_eV": 0.69, "below_conduction_band_eV": 2.43}, {"charges": "+2/+1", "above_valence_band_eV": null, "below_conduction_band_eV": null}, {"charges": "+1/-1", "above_valence_band_eV": null, "below_conduction_band_eV": null}], "formation_energy_with_fermi_level_at_valence_band_top_eV": {"+3": -0.32, "+2": 0.38, "+1": null, "0": 2.52, "-1": 3.16}, "formation_energy_with_fermi_level_in_mid_gap_eV": 1.6, "growth_for_these_energies": {"favours_the_defect": "most", "chemical_potentials_from_elements_at_0_K_eV": {"Ti": -2.85, "Ta": -1.94}, "in_equilibrium_with": ["N₂ gas at 1000 K and 1 bar", "solid TiN from the Materials Project", "solid Ti₁₅TaO₃₂ (structure by analogy)"]}, "unpaired_electrons": {"+3": 0, "+2": 1, "+1": 0, "-1": 0}}, "ground_state": {"method": "r²SCAN", "program": "our DFT code", "energy_above_hull_meV_per_atom": 0, "magnetic_order": "none"}, "notes_on_the_results": {"notes": ["Aligned by the mean electrostatic potential, HSE06's valence-band top lies 0.54 eV below r²SCAN's, and its conduction-band bottom 0.26 eV above r²SCAN's, whose gap is 2.33 eV with the supercell's settings. These values leave out spin–orbit coupling, which hardly changes the ground state's gap. Unless it is said below, a deep level stays put while those edges move, so its depth changes by that edge's shift.", "With r²SCAN, VASP also relaxed the states that are stable or nearly so in a larger supercell, of 192 atoms whose images lie 13.1 Å apart, and corrected them likewise. That changed their energies by +0.21 eV at +3, +0.10 eV at +2, +0.01 eV at +1, 0.00 eV at 0 and +0.01 eV at −1. The results include those changes, while the structures, the relaxation that follows a capture and any other state's energy are the first cell's. Counting from the valence-band top, the first cell alone gave (+3/+2) at 0.81 eV; (+2/−1) at 0.96 eV. Not all of that is settled. A still larger cell might move (+3/+2) by up to as much again, either way.", "At a charge of −1, it has 3 O at 1.99 to 2.16 Å and 4 N at 2.05 to 2.18 Å, where Ta had 3 O at 2.01 to 2.16 Å and 4 N at 2.05 to 2.17 Å. At a charge of +2, with one unpaired electron and 68% of the atoms' spin on two N, it has 3 O at 1.94 to 1.97 Å and 4 N at 2.01 to 2.22 Å, where Ta had 3 O at 2.01 to 2.16 Å and 4 N at 2.05 to 2.17 Å, and lies 0.3 Å off the site, and two N have formed a bond of 1.38 Å. At a charge of +3, it has 3 O at 1.91 to 1.94 Å and 4 N at 2.06 to 2.25 Å, where Ta had 3 O at 2.01 to 2.16 Å and 4 N at 2.05 to 2.17 Å, and lies 0.4 Å off the site, and two N have formed a bond of 1.28 Å.", "The following capture's numbers are only for information, and aren't settled, since its level may in truth be shallow. At a charge of 0 the defect can capture an electron from the conduction-band bottom, which frees 2.48 eV. The atoms then move, by 1.1 amu^½ Å in mass-weighted distance, and give 0.33 eV to phonons, so the emission peaks at 2.15 eV. Of that relaxation, 0.16 eV is the correction for the cell's size, mostly for the ions' polarisation beyond it. The motion and its forces are only those within the cell. By the forces that set off that motion, the phonons' mean energy is 59 meV, and so the Huang–Rhys factor is 5.6. That makes the band 0.33 eV wide at half its height in the cold, and 0.37 eV at 300 K. The two states' parabolas cross 3.5 eV up, which is the classical barrier to capture without light. Any error in HSE06's gap passes into these energies. This capture is at the level (0/−1), 0.64 eV above the valence-band top and 2.48 eV below the conduction-band bottom. That isn't among the levels above, since the state at a charge of 0 misses being stable by 0.28 eV where it comes nearest. In that state, with one unpaired electron and 37% of the atoms' spin on two N, it has 3 O at 1.99 to 2.15 Å and 4 N at 2.03 to 2.22 Å, where Ta had 3 O at 2.01 to 2.16 Å and 4 N at 2.05 to 2.17 Å.", "The closed shell at a charge of +1 came out unstable beside a stable open one, from whose structure it wasn't started. So a lower form or spin of it may have been missed, and its energy and levels aren't settled.", "These numbers aren't settled, and are only for information. The charges that came out stable are +3, +2 and −1. With the Fermi level at the valence-band top, the formation energy came out at 1.47 eV at a charge of +1. Counted from the valence-band top, the runs put the level (+2/−1) at 0.93 eV.", "N₂ and O₂ are taken as no richer than at 1000 K and 1 bar, and all else is at 0 K. With the Fermi level less than 0.11 eV above the valence-band top its energy is below zero, so it would form until it had pushed the Fermi level back.", "Its structure at a charge of +1 isn't described here, and may differ by bonds that are broken or made. This Ti has no valence electron left to give once the defect's charge is −1, so at +3 the further holes are on the host's atoms. Only the nearest neighbours are listed, so longer bonds may be left out. In such a compound of Ta, HSE06's gap may be too wide as well as too narrow, and the levels' depths err with it. The edges' error also passes into the formation energies of charged states, and of those with a shallow or localised carrier.", "The remaining notes are on the crystal's structure and ground state.", "Only estimates put some other structures of this formula higher, so one may still be lower. They rest partly on a stored DFT result in ABINIT's r²SCAN, shifted by a fit to the scale of our DFT code's r²SCAN, and partly on a structure that a learned potential relaxed, and DFT didn't."]}, "run_times": {"this_property": ["Our DFT code, r²SCAN single point (12 atoms, 80 k-points): 8 s on 4 vCPUs (AMD EPYC).", "Our DFT code, HSE06 single point with band energies (12 atoms, 80 k-points, bands at 5 k-points): 49 s on 16 vCPUs (AMD EPYC).", "Our DFT code, r²SCAN single point with band energies (12 atoms, 160 k-points, bands at 4 k-points): 14 s on 4 vCPUs (AMD EPYC).", "Our DFT code, r²SCAN DFPT Γ-point phonons, permittivity and Born charges with their ground state (12 atoms, 120 k-points, further k-points of its own for the field's response): 18 s on 16 vCPUs (AMD EPYC).", "pydefect, finite-size charge corrections, 64 runs: 2 to 5 s each on 4 vCPUs (AMD EPYC), summing to 2.8 min.", "Its runs, timed or not, include those on the perfect crystal, and any on an element, but not those behind its hull of competing phases."]}}